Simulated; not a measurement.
{"formula": "CrThN2", "space_group": "P4/mmm", "property": "magnetic ground state among collinear orders", "method": {"name": "r²SCAN", "program": "dft", "known_error": "On metals of V to Ni other than oxides and halides in our tests, it told rightly whether a magnet has a net moment or is an antiferromagnet in 82 of 96, made strong magnets' net moments 14% too large on average, and gave moments to 13 of 22 that have no magnetic order. Its competing phases and elements may have used any of our builds. Put on one zero, their energies agreed within 0.13 meV per atom in nine of ten, but about one magnetic run in fifty ended in another state."}, "notes": ["The moments are spins alone, and a site's is that within a sphere whose radius is about 0.4 of its atom's shortest bond.", "The values with spin–orbit coupling rest on a further run, with no atom moved and the spins started along c. All the others leave it out.", "Plain r²SCAN's moments in the antiferromagnetic metals that we tested were about right where the measured ones are large, but 1 to 2 μB too high where those are about 2 μB or less. Plain r²SCAN also gives moments, small or large, to many metals that have no magnetic order."], "caution": "Some of these results are doubtful; see the notes after them.", "structure": {"cell": {"a": 3.945, "c": 3.382}, "sites": [["Cr", "1a", 0, 0, 0], ["Th", "1d", 0.5, 0.5, 0.5], ["N", "2f", 0, 0.5, 0]], "relaxed_in": "r²SCAN", "starting_structure": "a calculated one from the Alexandria database"}, "values": {"magnetic_order": "antiferromagnetic", "kind_of_order_is_decided_in_this_method": true, "net_moment_μB_per_formula_unit": 0.0, "site_moments_μB": {"Cr": [2.08, -2.08]}, "with_spin_orbit": {"sizes_of_spin_moments_μB": {"Cr": 2.09}}, "without_it_on_the_same_k_points": {"sizes_of_spin_moments_μB": {"Cr": 2.09}}, "list_of_orders": [{"order": "the ground state's order (spins opposed in all of the Cr–Cr pairs at 3.41 Å and all at 3.92 Å)", "energy_meV_per_magnetic_atom": -215}, {"order": "spins opposed in half of the Cr–Cr pairs at 3.41 Å and all at 3.92 Å", "energy_meV_per_magnetic_atom": -199}, {"order": "spins opposed in all of the Cr–Cr pairs at 3.41 Å and 3/4 at 3.92 Å", "energy_meV_per_magnetic_atom": -198}, {"order": "spins opposed in all of the Cr–Cr pairs at 3.41 Å and half at 3.92 Å", "energy_meV_per_magnetic_atom": -191}, {"order": "parallel spins", "energy_meV_per_magnetic_atom": 0}]}, "ground_state": {"method": "r²SCAN", "program": "dft", "energy_above_hull_meV_per_atom": 51}, "notes_on_the_results": {"notes": ["By their coarse meshes of k-points, the list's energies can be several meV off.", "Spins are opposed in all of the Cr–Cr pairs at 3.38 Å and in all at 3.95 Å. The spins form alternating (111) layers, 2.2 Å apart. The pairs that N bridges at over 140° are Cr–N–Cr at 3.95 Å (180°), all opposed.", "This is the lowest state found from 21 collinear starts. The list's distances and energies, per Cr, are from rougher runs with fewer k-points, on the structure relaxed from parallel spins. With the two compared states relaxed and with the full k-points, this state lies 220 meV per Cr below parallel spins. The list leaves out further states, from −188 up.", "By our own fit to the orders' energies, the couplings compete. So a non-collinear order, which this search leaves out, may be lower."]}}